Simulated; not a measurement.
{"formula": "HgZn2Te3", "space_group": "Cc", "property": "point defect", "of": {"defect": "interstitial H"}, "method": {"name": "DD-RSH-CAM supercell at one k-point, with the atoms held where r²SCAN+rVV10 left them after a search in PBEsol, and corrected for its size", "program": "VASP 6.6.1, with our DFT code for the band gap and the permittivities, and pydefect 0.10.1 for the correction", "known_error": "Hydrogen's levels were 0.13 eV from measured ones on average in eight semiconductors."}, "notes": ["Charges from +1 to −1 were calculated, in a supercell of 48 atoms whose images lie 11.6 Å apart. There, at one mean-value k-point, away from Γ, VASP relaxed ten defect structures with PBEsol, and then, with r²SCAN+rVV10, the best at each charge that the defect held. A relaxation stops, often at its first step in the second functional, once it is predicted to gain under 4 meV more in the first or 8 meV in the second, and that gain is counted. One that runs out of steps may have up to 50 meV left. The size correction (after Kumagai and Oba) uses a static permittivity of 13.3 to 13.6 by axis.", "Only its likeliest places were calculated, so a lower one may have been missed. Only the nearest neighbours are listed, so longer bonds may be left out.", "The remaining notes are on the crystal's structure and ground state.", "Without spin–orbit coupling, a narrow gap in r²SCAN+rVV10 of a compound of Sb, Te, Hg or Tl can be too wide as well as too narrow.", "With spin–orbit coupling a gap in r²SCAN+rVV10 is usually too narrow, so it needn't be nearer the real one than the gap without."], "values": {"host_band_gap_eV": 1.79, "stable_charges": [1, -1], "transition_levels": [{"charges": "+1/-1", "above_valence_band_eV": 1.27, "below_conduction_band_eV": 0.51}]}, "structure": {"cell": {"a": 7.609, "b": 13.22, "c": 7.603, "beta": 109.23}, "sites": [["Hg", "4a", 0, 0.0868, 0], ["Zn", "4a", 0.0021, 0.2538, 0.5027], ["Zn", "4a", 0.0018, 0.417, 0.0013], ["Te", "4a", 0.1088, 0.418, 0.3689], ["Te", "4a", 0.1344, 0.2604, 0.871], ["Te", "4a", 0.1372, 0.0925, 0.3911]], "relaxed_in": "r²SCAN+rVV10", "starting_structure": "a calculated one from the Alexandria database"}, "ground_state": {"method": "r²SCAN+rVV10", "program": "our DFT code", "energy_above_hull_meV_per_atom": 4, "magnetic_order": "none"}, "notes_on_the_results": {"notes": ["VASP then ran DD-RSH-CAM on three of the defect's structures and on the perfect cell, with the atoms held. Those are the states that were stable in r²SCAN or might become so, and the hybrid hasn't tested any other charge. The valence-band top is the perfect cell's highest level, moved by r²SCAN's step from its k-point to the true top, and the gap of 1.8 eV is DD-RSH-CAM's by our DFT code. These values leave out spin–orbit coupling, which narrows the ground state's gap by 0.26 eV. DD-RSH-CAM's share of exact exchange falls from 100% at short range to 11% at long range, which is the inverse of the crystal's electronic permittivity, and is half way between at 0.4 Å.", "As the Fermi level rises through the gap, the defect's charge goes from +1 to −1. (+1/−1) lies 1.27 eV above the valence-band top and 0.51 eV below the conduction-band bottom. It takes more than one electron at once (negative U), and there the charge 0 lies 0.50 eV higher by a hydrogen-like estimate.", "Counting from the valence-band top, the study from r²SCAN+rVV10's energies, in HSE06's gap of 1.4 eV, has (+1/−1) at 1.04 eV. That puts (+1/−1) 0.40 eV below HSE06's conduction-band bottom.", "At a charge of +1, it has 1 Te at 1.69 Å. At a charge of −1, it has 1 Zn at 1.59 Å, and one Zn atom has moved 1.3 Å towards it."]}, "run_times": {"this_property": ["Our DFT code, r²SCAN DFPT permittivity and Born charges with their ground state (12 atoms, 4×4×4 k-mesh, further k-points of its own for the field's response): 2.6 min on 16 vCPUs (AMD EPYC).", "Our DFT code, RPA@r²SCAN dielectric matrix at one q-point with its ground state (12 atoms, 1 k-point, 1,506 empty bands, 150 eV screening cutoff): 39 s on 16 vCPUs (AMD EPYC).", "Our DFT code, DD-RSH-CAM single point (12 atoms, 36 k-points): 2.0 min on 16 vCPUs (AMD EPYC).", "Our DFT code, r²SCAN single point, 2 runs (12 atoms): 9 s (3×3×3 k-mesh) and 48 s (5×5×5 k-mesh) on 4 vCPUs.", "Our DFT code, r²SCAN single point with band energies (12 atoms, 4×4×4 k-mesh, bands at 94 k-points): 43 s on 4 vCPUs (Intel Xeon 6975P-C).", "Our DFT code, r²SCAN single point with band energies (12 atoms, 4×4×4 k-mesh, bands at 5 k-points): 3 s on one H100 GPU.", "Our DFT code, HSE06 single point (12 atoms, 36 k-points): 3.5 min on 16 vCPUs (Intel Xeon).", "Our DFT code, r²SCAN single point with band energies (12 atoms, 4×4×4 k-mesh, bands at 4 k-points): 14 s on 4 vCPUs (AMD EPYC 9R45).", "Our DFT code, r²SCAN DFPT Γ-point phonons, permittivity and Born charges with their ground state (12 atoms, 4×4×4 k-mesh, further k-points of its own for the field's response): 18 min on 4 vCPUs (Intel Xeon 6975P-C).", "pydefect, finite-size charge corrections, 16 runs: 2 to 3 s each on 4 vCPUs (AMD EPYC), summing to 36 s.", "Its runs, timed or not, include those on the perfect crystal, and the semilocal search for the defect's structures."]}}